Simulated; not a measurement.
{"formula": "Ca2Pd6B", "space_group": "P4/mmm", "property": "optical response and colour of a metal", "method": {"name": "r²SCAN", "program": "dft", "known_error": "In our tests on 21 metals, its reflectance near 633 nm missed the measured one by 4 percentage points in the median, but by 19 to 28 in copper, TiN and AuAl₂, and in an earlier test by 38 in VN."}, "notes": ["The spectrum is that of independent particles, without local fields or spin–orbit coupling. The free electrons' damping isn't calculated, but taken as 0.1 eV. The transitions between bands are smeared by 0.1 eV, and their lifetimes, which would smooth peaks and dips, are left out.", "A reflectance is a flat surface's at normal incidence, and the colour is that of its mirror reflection in daylight. They and ε are means over polarisations. The film is free-standing and has that mean ε, and the sunlight is AM1.5G. The sphere is far smaller than the wavelength, and a value for a range is a mean over photon energy.", "The lowest plasmon is taken as the first energy at which ε₁ rises through zero with an ε₂ under 2, or under 5 if that zero is sharp."], "structure": {"cell": {"a": 4.256, "c": 7.994}, "sites": [["Ca", "2g", 0, 0, 0.2598], ["Pd", "2e", 0, 0.5, 0.5], ["Pd", "2f", 0, 0.5, 0], ["Pd", "2h", 0.5, 0.5, 0.2604], ["B", "1c", 0.5, 0.5, 0]], "relaxed_in": "r²SCAN", "starting_structure": "a calculated one, made by putting other elements into a structure from the Materials Project or the Crystallography Open Database and relaxing it with the learned potential PET-OMat"}, "values": {"unscreened_plasma_energy_of_free_electrons_eV": 3.42, "least_unscreened_plasma_energy_over_polarisations_eV": 3.35, "polarisation_of_plasmon_and_onset": "none, as they are those of the mean ε", "lowest_plasmon_eV": null, "interband_onset_eV": null, "reflectance_percent": {"450 nm": 53, "550 nm": 54, "633 nm": 55, "650 nm": 56}, "permittivity_at_633_nm": {"ε1": -0.86, "ε2": 21}, "interband_ε2": {"0.5 eV": 21, "0.75 eV": 20, "1 eV": 26, "1.25 eV": 40, "1.5 eV": 29, "2 eV": 20, "3 eV": 9.7, "5 eV": 5.2}, "plasmonic_quality_−ε1/ε2_at_633_nm": 0.04, "colour_CIELAB": {"L*": 78, "a*": 0, "b*": 1, "C*": 1}, "sunlight_absorbed_by_an_opaque_piece_percent": 44, "daylight_through_a_10_nm_film_percent": 23, "width_of_hyperbolic_range_eV": 0.0, "absorption_of_a_small_sphere_in_water_um2_per_um3": {"400 to 700 nm": 17, "700 to 1350 nm": 4.2}, "mean_interband_ε2_from_800_to_2500_nm": 28}, "ground_state": {"method": "r²SCAN", "program": "dft", "energy_above_hull_meV_per_atom": 64, "magnetic_order": "none"}, "notes_on_the_results": {"notes": ["The free electrons' plasma energy is 3.42 eV (3.3 across c and 3.6 along c). The mean ε₁ first rises through zero at 0.61 eV, but with an ε₂ of 25 that is too damped to count as a plasmon. The mean ε has no plasmon up to 24 eV.", "Up to 8 eV, the mean ε₂ of the transitions between bands has a local peak of 39 at 1.3 eV. It is already over 1 at 0.3 eV, the lowest energy that is looked at, so no onset is given.", "At 633 nm, by axis, ε is −2.7 + 15i across c and 2.8 + 31i along c. Depending on the polarisation, it reflects 53% across c and 59% along c, a contrast of 6 points.", "The absorption of a small sphere of it in water has no strong, clear peak between 0.5 and 5 eV, but rises to 79 μm² per μm³ by 5 eV. The sphere's plasmon needs ε₁ near −3.5 and a small ε₂.", "From 4.16 eV to 5.00 eV, ε₁ is negative for one polarisation and positive for another, and that is the widest of several such stretches. But to count as hyperbolic it has to be larger in size than ε₂ in both, and no such range is 0.05 eV wide. Within that stretch it comes nearest at 4.84 eV, where ε is −1.3 + 4.9i across c and 0.96 + 6.0i along c.", "The remaining notes are on the crystal's structure and ground state.", "The crystal lies 64 meV per atom above another structure of this formula, one from Alexandria in space group Fm-3m."]}, "run_times": {"this_property": ["r²SCAN single point with independent-particle optics (9 atoms, 392 k-points, 196-point k-mesh for the optics, 150 bands, k·p interpolation between the k-points): 91 s on 4 vCPUs (Intel Xeon)."]}}